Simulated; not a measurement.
{"formula": "AcBiOS2", "space_group": "P4/nmm", "property": "relaxed structure and formation energy", "method": {"name": "r²SCAN", "program": "dft", "known_error": "On layered and molecular crystals in our tests, it missed measured formation enthalpies by 0.09 eV per atom on average, and without dispersion forces made volumes 4% too large."}, "notes": ["A learned potential took the relaxation's first steps, and DFT finished it. No distortion of lower symmetry was looked for, except any that an order of spins or orbitals brings, so the crystal may be unstable against one.", "The values with spin–orbit coupling rest on a further run, with no atom moved. All the others leave it out. In our tests on four compounds of Pb, formation energies lay 0.12 eV per atom below measured enthalpies on average without the coupling, and 0.03 below with it.", "The hull is built from a list of measured and predicted phases of these elements, in the same method. Most of those were relaxed by a learned potential and then loosely by DFT, which in a few left the potential's cell as it was.", "Without spin–orbit coupling, which lowers free atoms of Tl, Pb, Bi and Po, the cohesive energy is too high.", "A label such as S1 counts that element's sites, in the structure's order.", "Our list of phases has no other structure of this formula, so none was compared.", "Actinium has no stable isotope, so this crystal is radioactive.", "Its two gaps alone don't show whether spin–orbit coupling has inverted the bands.", "Without spin–orbit coupling, the gap in r²SCAN of a compound of Pb, Bi or Po can be far wider than the real one, as it is in PbTe and Bi₂Te₃.", "With spin–orbit coupling a gap in r²SCAN is usually too narrow, unless the bands are inverted, so it needn't be nearer the real one than the gap without."], "values": {"formation_energy_eV_per_atom": -1.929, "energy_above_hull_meV_per_atom": 0, "cohesive_energy_eV_per_atom": 4.84, "band_gap_eV": 1.11, "gap_is_direct": true, "least_direct_gap_eV": 1.11, "density_g_per_cm3": 7.08, "volume_Å3_per_atom": 24.2, "magnetic_order": "none", "formation_energy_with_spin_orbit_eV_per_atom": -1.87, "band_gap_with_spin_orbit_eV": 0.57, "least_direct_gap_with_spin_orbit_eV": 0.57, "dimensions_of_bonding": 2, "is_polar": false, "nearest_neighbours_Å": {"Ac–O": 2.45, "Bi–S": 2.49}, "neighbours": {"Bi": "6 S (1 at 2.49, 4 at 2.93 and 1 at 3.39 Å)", "Ac": "4 O at 2.45 Å and 4 S at 3.27 Å", "O": "4 Ac at 2.45 Å", "S1": "1 Bi at 2.49 Å and 4 Ac at 3.27 Å", "S2": "5 Bi (4 at 2.93 and 1 at 3.39 Å)"}, "shortest_distances_of_other_pairs_Å": {"Ac–Ac": 3.95}, "lowest_mixture_of_other_formulas": [{"formula": "Bi2S3", "space_group": "Pnma", "share_of_atoms": 0.5, "formation_energy_eV_per_atom": -0.427, "structure_is_from": "the Materials Project"}, {"formula": "Ac2O2S", "space_group": "P-3m1", "share_of_atoms": 0.5, "formation_energy_eV_per_atom": -3.413, "structure_is_by_analogy": true}], "energy_above_that_mixture_meV_per_atom": -9}, "structure": {"origin_choice": 2, "cell": {"a": 4.12, "c": 14.256}, "sites": [["Bi", "2c", 0.25, 0.25, 0.3721], ["Ac", "2c", 0.25, 0.25, 0.9064], ["O", "2a", 0.75, 0.25, 0], ["S", "2c", 0.25, 0.25, 0.1978], ["S", "2c", 0.25, 0.25, 0.6097]], "relaxed_in": "r²SCAN", "before_relaxation": {"source": "a calculated one from the Alexandria database", "space_group": "P4/nmm", "origin_choice": 2, "cell": {"a": 4.129, "c": 14.361}, "sites": [["Bi", "2c", 0.25, 0.25, 0.3728], ["Ac", "2c", 0.25, 0.25, 0.9069], ["O", "2a", 0.75, 0.25, 0], ["S", "2c", 0.25, 0.25, 0.1973], ["S", "2c", 0.25, 0.25, 0.6059]]}}, "notes_on_the_results": {"notes": ["Through its 6 S, Bi shares edges with 8 Bi, and corners with 4 Bi (Bi–S–Bi 170°) and 4 Ac. Through its 4 O and 4 S, Ac shares faces with 4 Ac, edges with 4 Ac, and corners with 4 Bi and 4 Ac.", "The strongest bonds, judged by their lengths, form layers, and the shortest contact between those is Bi–S at 3.39 Å.", "The formation energy is relative to rhombohedral Bi, fcc Ac, O₂ molecules and orthorhombic S₈.", "The relaxed crystal is itself among the listed phases, one from Alexandria.", "No moments survive from a start with parallel spins.", "The band gap is direct, at a point near k = (0.48, 0, 0). Here k is in the reciprocal axes of the conventional cell."]}, "run_times": {"relaxation_and_ground_state": ["The learned potential PET-MAD, first guess at the structure, which DFT may not use (10 atoms): 12 s on 4 vCPUs (Intel Xeon).", "r²SCAN single point, 2 runs (10 atoms): 8 s (32 k-points) and 20 s (36 k-points, spin-polarised) on 4 vCPUs (AMD EPYC).", "r²SCAN relaxation (10 atoms, 100 k-points, 11 steps): 1.8 min on 4 vCPUs (AMD EPYC).", "r²SCAN relaxation (10 atoms, 243 k-points, 2 steps): 9 s on 16 vCPUs (AMD EPYC).", "r²SCAN single point with band energies, 4 runs (10 atoms, 36 k-points): from 8 s (bands at 16 k-points) to 12 s (bands at 43 k-points) on 4 vCPUs (AMD EPYC), summing to 39 s.", "r²SCAN+SOC single point with band energies (10 atoms, 32 k-points, bands at 10 k-points): 47 s on 4 vCPUs (AMD EPYC).", "r²SCAN+SOC single point with band energies (10 atoms, 32 k-points, with a search for the band edges over many further k-points): 1.8 min on 16 vCPUs (AMD EPYC).", "Together these used 47 vCPU-minutes."]}}